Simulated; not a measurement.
{"step": "Mo(CH2CHCH2)* → Mo(CH2CCH2)* + H*", "face": "Mo(111)", "about": "Part of a network of reactions for the thermal atomic layer deposition of Mo on itself. The slab was cut from the crystal at rev-vdW-DF2's lattice (a = 3.149 Å), and is 9.7 Å thick, with its lowest 50% of atoms held. In rev-vdW-DF2 its surface energy is 8% above that of the lowest face that was tried, (110). In rev-vdW-DF2's tests of this slab with Cl, CO and an adatom, a finer k-mesh than the energies' moved an energy of adsorption by up to 0.03 eV (1.5%), a wider cell (where the site was the same) by 0.010 eV (0.6%), and more held layers by 0.06 eV (3.7%), where the percentages are of those energies' mean size.", "method": "Plane-wave PAW DFT in our DFT code. rev-vdW-DF2 made the structures and vibrations, from starts that learned potentials proposed, and r²SCAN+rVV10, optB88-vdW and RPBE are single points on those structures. optB88-vdW is close kin to rev-vdW-DF2, so their agreement shows little, and RPBE has no dispersion, so it binds large fragments too weakly. A star marks what is adsorbed. Each fragment is alone in its cell on a clean face, where a film that grows is crowded and rough. Energies are electronic, with no zero-point energy unless they say so. The slab is Mo84, with its lowest 42 atoms held, in a cell of 1.20 nm² by 27.5 Å, with a dipole correction. Its k-mesh is 2×2 shifted for structures and 3×3 shifted for energies, which are extrapolated from a Gaussian smearing of 0.2 eV. Each energy had a search for lower electronic states. rev-vdW-DF2's also tested for a magnet, and the other methods have spin only where it found one. Wavenumbers are with the slab held still, so by the reduced mass the stretch of a bond to one of its atoms is too low, by up to about half where that atom is much the lighter. Reactants and products are each at their lowest found, and apart, from runs that aren't among those timed here. Atoms count as bonded within 1.22 times the sum of their covalent radii plus 0.1 Å, and hollows of different stacking aren't told apart.", "search": "The learned potential PET-MAD began 18 scans and 40 guesses with the bonds half made, and refined the lowest, which it also tried at 24 other places. Another learned potential climbed from 32 copies of the lowest tops. DFT tried 4 of the lowest paths, and a lower one may exist. Moves between sites and conformers are taken to be faster than the step. One calculator jumped between all these structures, which is the likely cause of any warning on its trajectory's energy.", "known_errors": ["Against 15 barriers of small molecules on Ru, Rh, Ir and NiAl, derived from measurements (three are those of functionals that match molecular beams, one of them RPBE), the mean absolute error was 0.41 eV (46% of the mean size) in rev-vdW-DF2, 0.50 (55%) in r²SCAN+rVV10, 0.35 (39%) in optB88-vdW and 0.16 (18%) in RPBE. On average rev-vdW-DF2 put the 7 from the gas 0.56 eV (77%) too low, the 5 splittings on the surface 0.29 eV (31%) too low and the 3 recombinations 0.28 eV (22%) too high. In rev-vdW-DF2, 29 differences between them of over 0.2 eV (0.87 on average) were 58% off, and 86% had the right sign. So rev-vdW-DF2 missed our pass mark (0.2 eV and 25%, with differences under 50% off and 85% right in sign). RPBE met it. Trends between faces are barely tested. No measured case had a halogen, a precursor or a large ligand, or was on Mo or a silicide.", "In all 26 whole reactions that were checked against tabulated enthalpies (of metal halides, carbonyls and RuO₄), all four methods put the way from the gaseous precursor to the film too far uphill, by a mean 1.6 to 1.9 eV a molecule (47% to 57% of the mean size). Their spread doesn't show this error, and how it's shared among the steps is unknown.", "A random 162 steps were searched again on PET-MAD alone, about three times as hard and from another seed. In rev-vdW-DF2 its top was over 0.1 eV lower (about 14% of a typical barrier) in 24, and that much higher in 11. Only 10 of the lower ones were converged saddles that lead to the products, and those were at most 0.5 eV lower.", "As a test of the program alone, VASP made r²SCAN+rVV10 single points on the same structures for 1099 steps of smaller fragments without spin. Its barriers differed from our DFT code's by a mean 0.004 eV (0.6% of their mean size), and by at most 0.03."], "outcome": "The top is a saddle that was converged on DFT's forces, with a negative curvature along its mode. DFT relaxations from its two sides gave the structures before and after it. Those could stop at 0.05 eV/Å, so either may be a shelf and no true minimum.", "top_above_the_reactants_eV": {"rev-vdW-DF2": 0.77, "r²SCAN+rVV10": 0.8, "optB88-vdW": 0.85, "RPBE": 1.0, "range": "0.23 eV, 27% of their mean size (0.08 eV without RPBE)"}, "reaction_energy_eV": {"rev-vdW-DF2": -0.04, "r²SCAN+rVV10": -0.12, "optB88-vdW": 0.02, "RPBE": 0.15, "range": "0.27 eV, of values near zero (0.14 eV without RPBE)", "signs": "differ, but only by RPBE's"}, "rates": {"about": "By transition-state theory, at kT/h over the highest in free energy of the top and the two sides, with no tunnelling, diffusion or count of equivalent paths. Where two fragments meet, a constant is per site, and is to be multiplied by both coverages. The adsorbate's atoms vibrate harmonically on a rigid slab, with imaginary modes and those under 50 cm⁻¹ raised to that, which understates the entropy of what is loosely bound.", "°C": [200, 300, 400], "forward": {"rev-vdW-DF2_zero_point_change_to_the_top_eV": -0.15, "rev-vdW-DF2_prefactor_over_the_top_at_300_°C_per_s": "2.6e+12", "log10_rate_constant_per_s": {"rev-vdW-DF2": [5.8, 7.0, 7.8], "r²SCAN+rVV10": [5.5, 6.7, 7.6], "optB88-vdW": [4.9, 6.2, 7.2], "RPBE": [3.3, 4.9, 6.1], "range": [2.5, 2.1, 1.7], "range_without_RPBE": [0.9, 0.8, 0.6]}}, "backward": {"rev-vdW-DF2_zero_point_change_to_the_top_eV": 0.0, "rev-vdW-DF2_prefactor_over_the_top_at_300_°C_per_s": "5.7e+12", "log10_rate_constant_per_s": {"rev-vdW-DF2": [4.1, 5.6, 6.7], "r²SCAN+rVV10": [3.0, 4.7, 5.9], "optB88-vdW": [3.8, 5.4, 6.5], "RPBE": [3.7, 5.3, 6.4], "range": [1.1, 0.9, 0.8], "range_without_RPBE": [1.1, 0.9, 0.8]}}}, "in_rev-vdW-DF2": {"apart": {"Mo(CH2CHCH2)*": "Mo to 7 Mo; C to 1 Mo (×2)", "Mo(CH2CCH2)*": "Mo to 7 Mo; C to 1 Mo (×3); H to 1 Mo (×2)", "H*": "H to 2 Mo"}, "along_the_path": {"before": {"eV_against_the_top_on_the_structures_mesh": -0.55, "parting_C5–H6_Å": 1.1, "bonded": "Mo to 7 Mo; C to 1 Mo (×2)"}, "top": {"eV_against_the_top_on_the_structures_mesh": 0.0, "parting_C5–H6_Å": 1.85, "bonded": "Mo to 7 Mo; C to 1 Mo (×3); H to 1 Mo (×2); H to 2 Mo"}, "after": {"eV_against_the_top_on_the_structures_mesh": -0.45, "parting_C5–H6_Å": 2.5, "bonded": "Mo to 7 Mo; C to 1 Mo (×3); H to 1 Mo (×2); H to 3 Mo"}}, "at_the_top": {"bonds_to_the_slab_Å": {"Mo1–Mo(s)": [2.45, 2.74, 2.74, 2.75, 2.92, 3.08, 3.09], "C2–Mo(s)": [2.4], "H3–Mo(s)": [2.15], "C5–Mo(s)": [2.25], "H6–Mo(s)": [1.82, 1.9], "C7–Mo(s)": [2.4], "H9–Mo(s)": [2.14]}, "own_bonds_Å": {"Mo1–C2": 2.34, "C2–H3": 1.13, "C2–H4": 1.1, "Mo1–C5": 2.14, "C2–C5": 1.43, "Mo1–C7": 2.36, "C5–C7": 1.43, "C7–H8": 1.1, "C7–H9": 1.13}, "bader_charge_e": -0.9, "bader_charges_e": {"Mo1": 0.36, "C2": -0.33, "H3": -0.01, "H4": 0.03, "C5": -0.36, "H6": -0.3, "C7": -0.33, "H8": 0.03, "H9": -0.01}, "work_function_eV": {"clean": 4.27, "with_it": 4.1}, "d_band_centre_of_the_bonded_atoms_when_clean_eV": -0.16, "largest_move_of_a_slab_atom_Å": 0.27, "wavenumbers_cm-1": "334i 118 144 197 204 231 249 326 362 413 567 667 703 907 932 942 967 1097 1132 1282 1363 1397 1428 2642 2644 2972 2981", "structure_Å": "Mo1 0.00 0.00 0.91; C2 -0.70 -1.82 2.19; H3 -1.32 -2.73 1.96; H4 -0.93 -1.47 3.21; C5 0.64 -1.87 1.71; H6 0.80 -3.57 0.97; C7 1.69 -1.03 2.19; H8 1.67 -0.62 3.21; H9 2.74 -1.37 1.94; Mo(s) -0.01 0.04 -1.54; Mo(s) 0.85 -2.44 -0.46; Mo(s) 1.66 2.04 -0.69; Mo(s) -2.58 0.57 -0.69; Mo(s) -1.91 -1.80 0.11; Mo(s) 2.61 -0.24 0.12; Mo(s) -0.87 2.46 0.06; Mo(s) 1.70 -4.95 0.03"}}, "run_times": ["a search for a fragment's poses with the learned potential PET-MAD (93 atoms): 588 s on 16 vCPUs (Intel Xeon).", "a search for a step's saddles with the learned potential PET-MAD (93 atoms): 1,241 s on 16 vCPUs (Intel Xeon).", "rev-vdW-DF2 search for a saddle and its ends in our DFT code, with the learned potential PET-MAD choosing the steps, 2 runs (93 atoms): 1,471 to 4,407 s each on 16 vCPUs (Intel Xeon).", "rev-vdW-DF2 relaxation of a slab in our DFT code (84 atoms): 71 s on 16 vCPUs (Intel Xeon).", "rev-vdW-DF2 single point on a slab in our DFT code, with a search for lower electronic states, 3 runs (84 to 93 atoms): 73 to 595 s each on 16 vCPUs (AMD EPYC, Intel Xeon).", "r²SCAN+rVV10 single point on a slab in our DFT code, with a search for lower electronic states, 2 runs (84 to 93 atoms): 220 to 344 s each on 16 vCPUs (AMD EPYC).", "optB88-vdW single point on a slab in our DFT code, with a search for lower electronic states, 2 runs (84 to 93 atoms): 70 to 82 s each on 16 vCPUs (AMD EPYC).", "RPBE single point on a slab in our DFT code, with a search for lower electronic states, 2 runs (84 to 93 atoms): 80 to 87 s each on 16 vCPUs (AMD EPYC).", "searches for saddles and their ends with a learned potential, and not DFT (93 atoms): 23 s on one shared H100.", "rev-vdW-DF2 force constants of an adsorbate by finite differences in our DFT code, 2 runs (93 atoms): 1,078 to 1,265 s each on 16 vCPUs (Intel Xeon)."]}